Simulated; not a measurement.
{"formula": "Ba3MnNb2O9", "space_group": "P-3m1", "property": "magnetic ground state among collinear orders", "method": {"name": "r²SCAN+U (U = 1.7 eV on Mn)", "program": "dft", "known_error": "On oxides and halides with a U in our tests, it told rightly whether a magnet has a net moment or is an antiferromagnet in 158 of 184, missed measured ordered moments by 0.3 μB on average, and gave an order to 10 of 11 that really have none. Its competing phases and elements may have used one too. Put on one zero, their energies agreed within 0.13 meV per atom in nine of ten, but about one magnetic run in fifty ended in another state."}, "notes": ["The moments are spins alone, and a site's is that within a sphere whose radius is about 0.4 of its atom's shortest bond.", "In our tests on oxides of divalent Mn or Ni, the gap in r²SCAN with a U was mostly too narrow, by up to 1.8 eV.", "The nearest spins form triangles, whose three spins can't all be opposed. So a non-collinear order, which this search leaves out, may be lower."], "caution": "Some of these results are doubtful; see the notes after them.", "values": {"magnetic_order": "antiferromagnetic", "kind_of_order_is_decided_in_this_method": true, "net_moment_μB_per_formula_unit": 0.0, "site_moments_μB": {"Mn": [4.23, -4.23]}, "list_of_orders": [{"order": "the ground state's order (spins opposed in 2/3 of the Mn–Mn pairs at 5.83 Å and none at 7.17 Å)", "energy_meV_per_magnetic_atom": -4.4}, {"order": "spins opposed in 2/3 of the Mn–Mn pairs at 5.83 Å and all at 7.17 Å", "energy_meV_per_magnetic_atom": -4.1}, {"order": "spins opposed in none of the Mn–Mn pairs at 5.83 Å and all at 7.17 Å", "energy_meV_per_magnetic_atom": -0.8}, {"order": "parallel spins", "energy_meV_per_magnetic_atom": 0}]}, "measured": ["The measured magnetic order is antiferromagnetic, in a 120° pattern, canted out of the plane, at 1.5 K, by neutron diffraction, on a powder (Lee et al., Physical Review B, 2014).", "A real order can be non-collinear, or repeat over a longer distance than any of the few arrangements that are calculated.", "Measured: saturation moment per atom 0.3267 μB (polycrystal, in a saturating field, 1.5 K, dc magnetization up to 35 T)."], "structure": {"cell": {"a": 5.831, "c": 7.169}, "sites": [["Ba", "1a", 0, 0, 0], ["Ba", "2d", "1/3", "2/3", 0.3339], ["Mn", "1b", 0, 0, 0.5], ["Nb", "2d", "1/3", "2/3", 0.8252], ["O", "3e", 0.5, 0, 0], ["O", "6i", 0.1739, 0.8261, 0.6791]], "relaxed_in": "r²SCAN+U (U = 1.7 eV on Mn)", "starting_structure": "a measured one from the Crystallography Open Database"}, "ground_state": {"method": "r²SCAN+U", "program": "dft", "energy_above_hull_meV_per_atom": 0}, "notes_on_the_results": {"notes": ["By their coarse meshes of k-points, the list's energies can be several meV off.", "Spins are opposed in 2/3 of the Mn–Mn pairs at 5.83 Å and in none at 7.17 Å. The spins form alternating (100) layers, 5.0 Å apart.", "This is the lowest state found from four collinear starts. The list's distances and energies, per Mn, are from rougher runs with fewer k-points, on the structure relaxed from parallel spins. With the full k-points, and relaxed only where that promised a gain, this state lies 4.4 meV per Mn below parallel spins. Relaxing this order promised next to no gain, so its structure is the one to which the parallel start relaxed."]}}